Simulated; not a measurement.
{"formula": "K2LaCeS4", "space_group": "P2/m", "property": "band gap", "method": {"name": "HSE06, without phonons or spin–orbit coupling", "program": "dft", "known_error": "We have no test on such magnets, and in our tests on 44 magnetic insulators of 3d metals HSE06 missed the measured gap by 0.7 eV on average."}, "notes": ["Coordinates of k are in the reciprocal axes of the conventional cell.", "The remaining notes are on the crystal's structure and ground state.", "r²SCAN leaves the 4f electron of trivalent Ce at the Fermi level, which can make an insulator a metal. A partly filled 4f shell has several states in r²SCAN, and a calculation can end in one that is up to 0.1 eV per atom above the lowest.", "r²SCAN+rVV10 can choose the wrong magnetic order, or give one to a crystal that really has none."], "caution": "The crystal's structure or ground state is in some doubt; see the notes after the results.", "values": {"band_gap_eV": 3.01, "gap_type": "direct", "valence_top_at": "zone-boundary point k = (0.5, 0.5, −0.5)", "conduction_bottom_at": "zone-boundary point k = (0.5, 0.5, −0.5)", "least_direct_gap_eV": 3.01}, "structure": {"cell": {"a": 7.353, "b": 4.248, "c": 7.655, "beta": 108.7}, "sites": [["K", "1a", 0, 0, 0], ["K", "1e", 0.5, 0.5, 0], ["La", "1f", 0, 0.5, 0.5], ["Ce", "1g", 0.5, 0, 0.5], ["S", "2m", 0.2396, 0, 0.7116], ["S", "2n", 0.2655, 0.5, 0.2893]], "relaxed_in": "r²SCAN+rVV10", "starting_structure": "a calculated one from the Alexandria database"}, "ground_state": {"method": "r²SCAN+rVV10", "program": "dft", "energy_above_hull_meV_per_atom": 0, "band_gap_eV": 0.86, "magnetic_order": "ferromagnetic", "kind_of_order_is_decided_in_this_method": false}, "notes_on_the_results": {"notes": ["Both edges belong to the majority spin.", "The valence bands are as high at the zone-boundary point k = (0, 0.5, 0), to within 0.01 eV.", "The remaining notes are on the crystal's structure and ground state.", "The magnetic order is undecided, since the lowest states are too close to rank with confidence.", "The gap depends on the order: in r²SCAN+rVV10 and on the same k-points, another state, with opposed spins and no net moment, has a gap that is 0.07 eV wider."]}, "run_times": {"this_property": ["HSE06 single point with band energies (8 atoms, 45 k-points, bands at 8 k-points, spin-polarised): 4.9 min on 16 vCPUs (AMD EPYC)."]}}